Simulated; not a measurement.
{"formula": "Al7BN8", "space_group": "Cm", "property": "point defect", "of": {"defect": "B vacancy"}, "method": {"name": "r²SCAN supercell at one k-point, searched from several starting structures in PBEsol, corrected for its size, and set against HSE06's band edges", "program": "VASP 6.6.1, with our DFT code for the band edges and the permittivity, and pydefect 0.10.1 for the correction", "known_error": "This sort of defect wasn't checked systematically, but donors' levels deeper than 0.1 eV were 0.4 eV from measured ones on average, and anion vacancies' 0.6 eV; formation energies were 0.5 eV off for Schottky and Frenkel pairs, nearly all in halides, and a like calculation of neutral oxygen vacancies was 0.8 eV off."}, "notes": ["Charges from +3 to −3 were calculated, in a supercell of 96 atoms whose images lie 9.8 Å apart. There, at one mean-value k-point, away from Γ, VASP relaxed 47 defect structures with PBEsol, and then, with r²SCAN, the best at each charge that the defect held. A relaxation stops, often at its first step in the second functional, once it is predicted to gain under 4 meV more in the first or 8 meV in the second, and that gain is counted. One that runs out of steps may have up to 50 meV left. The size correction (after Kumagai and Oba) uses a static permittivity of 8.9 to 9.6 by axis.", "At a charge of −1 or above, the vacancy's holes can bond the anions around it in many ways. So further starting structures brought those anions together, or moved one towards the empty site. The most promising new structures, if any, were also relaxed in r²SCAN, and count where it finds them clearly lower. A still lower one isn't ruled out.", "The remaining notes are on the crystal's structure and ground state.", "The gap in r²SCAN is typically 20 to 30% too narrow, by our tests."], "caution": "Some of these results are doubtful; see the notes after them.", "values": {"stable_charges": null, "transition_levels": null, "formation_energy_with_fermi_level_at_valence_band_top_eV": null, "formation_energy_with_fermi_level_in_mid_gap_eV": null}, "structure": {"cell": {"a": 9.765, "b": 6.091, "c": 7.182, "beta": 132.7}, "sites": [["Al", "2a", 0, 0, 0], ["Al", "2a", 0.0951, 0, 0.6771], ["Al", "2a", 0.5158, 0, 0.004], ["Al", "4b", 0.2637, 0.2519, 0.5113], ["Al", "4b", 0.3422, 0.2446, 0.1726], ["B", "2a", 0.5887, 0, 0.6741], ["N", "2a", 0.3235, 0, 0.0039], ["N", "2a", 0.4203, 0, 0.6709], ["N", "2a", 0.7938, 0, 0.9766], ["N", "2a", 0.9055, 0, 0.6749], ["N", "4b", 0.0727, 0.2707, 0.5221], ["N", "4b", 0.1504, 0.2458, 0.1743]], "relaxed_in": "r²SCAN", "starting_structure": "an ordered model of a disordered alloy, made by putting other elements into a structure from the Materials Project or the Crystallography Open Database and relaxing it with the learned potential PET-OMat"}, "ground_state": {"method": "r²SCAN", "program": "our DFT code", "energy_above_hull_meV_per_atom": 136, "magnetic_order": "none"}, "notes_on_the_results": {"notes": ["The band edges are HSE06's, by our DFT code, 5.1 eV apart. Aligned by the mean electrostatic potential, HSE06's valence-band top lies 0.67 eV below r²SCAN's, and its conduction-band bottom 0.06 eV above r²SCAN's, whose gap is 4.35 eV with the supercell's settings. Unless it is said below, a deep level stays put while those edges move, so its depth changes by that edge's shift.", "The defect's levels aren't settled, since at a charge of −1 a run didn't finish or didn't settle.", "The study goes on without counting those runs of the defect, so none of the numbers below is settled. That leaves no calculated state at a charge of −1, though one there may be stable. It may lie far lower, so any formation energy below may be far too high, and any charge beyond those that were calculated is a guess. As the Fermi level rises through the gap, the defect's charge goes from +3 to −2, then −3. (+3/−2) isn't settled: at a charge of +1, a further electron may well be held like the one before it, but this method can't show by how much. The charge of +3 may not be stable at all, since the state at a charge of −1 may lie lower. (−2/−3) lies 2.90 eV above the valence-band top and 2.19 eV below the conduction-band bottom: its hole traps itself on a single N (one with 3 Al neighbours). That comes from the closed shell's own orbital, counted from the band edge, which avoids the self-interaction that spreads such a carrier. This level moves with that edge, so HSE06's shift is no part of its depth.", "At a charge of −3, its 4 nearest N (at first 1.63 to 1.71 Å away) move about 0.55 Å outwards. At a charge of +3, one N atom nearby moves 1.8 Å, into the empty site, and then has 3 N at 1.55 to 1.60 Å. At a charge of −2 the defect has the trapped hole. 70% of its orbital is on one N. The N's 3 bonds to Al, of 1.78 Å, lengthen by 0.07 Å. Farther out, one Al at 2.66 Å moves most, by 0.11 Å outwards.", "Formation energy, not settled: 3.24 eV with the Fermi level in mid-gap (2.40 eV at the valence-band top and −4.03 eV at the conduction-band bottom), under the conditions of growth that favour the defect most, with a chemical potential, counted from the element at 0 K, of −1.73 eV for B, in equilibrium with N₂ gas at 1000 K and 1 bar and solid BN from the Materials Project. Under the conditions that favour it least, it costs 1.73 eV more. Where the energy is below zero, the defect would form until it had moved the Fermi level. These energies put the crystal 136 meV per atom above its competing phases of other formulas, so it is taken as level with them, which narrows the chemical potentials' range or fixes them.", "At a charge of −2 the defect can capture an electron from the conduction-band bottom, which frees 2.19 eV. Its luminescence isn't settled, since its levels aren't, so these numbers are only for information. The atoms then move, by 1.2 amu^½ Å in mass-weighted distance, and give 0.73 eV to phonons, so the emission peaks at 1.46 eV. Of that relaxation, 0.21 eV is the correction for the cell's size, mostly for the ions' polarisation beyond it. The motion and its forces are only those within the cell. By the forces that set off that motion, the phonons' mean energy is 83 meV, and so the Huang–Rhys factor is 8.8. That makes the band 0.58 eV wide at half its height in the cold, and 0.60 eV at 300 K. The two states' parabolas cross 0.74 eV up, which is the classical barrier to capture without light. Any error in HSE06's gap passes into these energies.", "These further numbers aren't settled. States at a charge of +1 and 0 aren't counted, since this method can't put a further, loosely held hole on the same footing as the trapped first one. If they are counted, then by r²SCAN's own states, at +3, +2, +1, 0, −2 and −3, without the trapped one, the metastable (+2/+1) lies 0.04 eV above the valence-band top, (+3/0) lies 0.76 eV above the valence-band top and (0/−2) lies 1.90 eV above the valence-band top.", "At a charge of +3 it has in effect become N on B's site beside a vacancy of N. No barrier to that change was calculated, so a plain vacancy may persist, with other levels. Only the nearest neighbours are listed, so longer bonds may be left out."]}, "run_times": {"this_property": ["Our DFT code, r²SCAN single point (16 atoms, 4×4×4 k-mesh): 10 s on 4 vCPUs (AMD EPYC).", "Our DFT code, HSE06 single point (16 atoms, 32 k-points): 18 s on 16 vCPUs (AMD EPYC).", "Our DFT code, r²SCAN single point with band energies (16 atoms, 108 k-points, bands at 4 k-points): 11 s on 4 vCPUs (AMD EPYC).", "Our DFT code, r²SCAN DFPT Γ-point phonons, permittivity and Born charges with their ground state (16 atoms, 4×4×4 k-mesh, further k-points of its own for the field's response): 24 s on 16 vCPUs (AMD EPYC).", "pydefect, finite-size charge corrections, 59 runs: 2 to 5 s each on 4 vCPUs, summing to 2.6 min.", "Its runs, timed or not, include those on the perfect crystal, and any on an element, but not those behind its hull of competing phases."]}}